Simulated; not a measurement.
{"property": "adsorption energy", "adsorbate": "AcOH", "adsorbate_name": "acetic acid", "adsorbate_formula": "C2H4O2", "surface": "α-quartz SiO₂(0001) with 9.7 geminal silanols per nm²", "series": ["Adsorption of the carboxylic acids, RCOOH, on α-quartz SiO₂(0001) with 9.7 geminal silanols per nm², changing the group R", "Adsorption of AcOH on hydroxylated SiO₂, changing its form and face", "Adsorption of AcOH on α-quartz SiO₂(0001), changing how the surface is ended"], "definition": "The energy of the slab with one adsorbate, less those of the relaxed clean slab and the free adsorbate, so that a negative one means binding. It has no zero-point, thermal or spin–orbit term.", "method": "Plane-wave PAW DFT, with a dipole correction and Gaussian smearing of 0.01 eV, extrapolated to none. r²SCAN+rVV10 relaxed the slabs at a cutoff of 570 eV with the Γ point. rev-vdW-DF2, RPBE-D3, HSE06-D3 and ωB97M-V are self-consistent single points on those structures, at 510 eV (570 for ωB97M-V). D3 is the dftd3 library's, with zero damping for RPBE and Becke–Johnson damping for HSE06. The free adsorbate is in a box, at Γ. The DFT code's cutoffs are the middle of a smooth edge, and its single points have its search for lower electronic states. The slab's runs have no spin, and that with the adsorbate was tested for a magnetic state.", "slab": "The slab was cut from the bulk crystal, with five planes of Si. Its lowest layers are held at the bulk's places, and their cut bonds are capped with OH. Its top was annealed with the learned potential PET-MAD-S 1.6, and r²SCAN+rVV10 then chose among several forms. Its cell has 35 Si, 84 O and 28 H, and one adsorbate on one side, which is 0.70 per nm².", "search": "The learned potential PET-MAD with D3 and another learned potential proposed poses from 240 starts and 48 further moves. DFT took a few steps in 10 trials, and went on to relax 4. The search was for the whole molecule, and didn't look for its reactions, whose products may lie much lower. Starts were put in contact, so a barrier may lie between the gas and a structure here.", "known_errors": "Against 14 measured energies of small molecules on hydroxylated silica, r²SCAN+rVV10 failed our check. It missed them by 0.51 eV on average (95% of their mean), mostly binding too strongly, and changes between like cases by 0.30 eV (326%). The other methods' errors in the energies were 83% in rev-vdW-DF2, 78% in RPBE-D3, 101% in HSE06-D3 and 93% in ωB97M-V. All but one of those cases set a powder against the best site of a small patch of glass, which has deep hollows and strained Si. They leave out additions across a Si–O bond, by a rule made after the first results. On quartz, the one crystal, r²SCAN+rVV10's error was 5%. In 76 adsorptions of molecules on silicon and, less often, its oxide and nitride, mostly weak ones, the mean differences from our values corrected to CCSD(T) were 8% (0.05 eV) for r²SCAN+rVV10, 10% for rev-vdW-DF2, 12% for ωB97M-V, 15% for RPBE-D3 and 17% for HSE06-D3. In 70 random cases, two searches that were at least as thorough as this one differed by over 0.05 eV in five (by up to 1.2 eV, or about 50%), and in a sixth only one of them found a minimum with the molecule whole. So a lower structure is missed in a few per cent or more. In 25 cases, 1.3 to 2 times the area moved the energy by 0.02 eV on average (1%), and 0.19 at most. In 27 cases on nine crystalline faces, a slab half as thick again moved it by 0.01 eV on average (1%) and 0.08 at most, but on rutile TiO₂(110) the thickness moved it by up to 0.3 eV (12%).", "adsorption_energy_eV": {"r²SCAN+rVV10": -0.73, "rev-vdW-DF2": -0.64, "RPBE-D3": -0.51, "HSE06-D3": -0.7, "ωB97M-V": -0.67}, "agreement": "The 5 functionals agree on the sign. They span 0.22 eV, or 30% of r²SCAN+rVV10's value.", "log10_of_the_desorption_rate_per_s": {"about": "Only an estimate, which takes the binding energy for the barrier. Its prefactor of 1e16 per second is assumed, and could be off by two or three powers of ten. Each 0.1 eV of error in the energy is about another, and r²SCAN+rVV10 mostly binds too strongly, so the true rate is probably higher, and may lie outside the range. A reaction may come first.", "150 °C": {"r²SCAN+rVV10": 7, "range_over_the_functionals": [7, 10]}, "300 °C": {"r²SCAN+rVV10": 10, "range_over_the_functionals": [10, 12]}}, "in_r²SCAN+rVV10": {"geometry": {"about": "A bond here is a distance within 0.4 Å of the sum of two covalent radii, or 0.3 Å with H.", "binding": "No atom of it is within bonding distance of the surface. It donates 1 hydrogen bond and accepts 2 hydrogen bonds.", "hydrogen_bonds_ang": [{"adsorbate O–H···O": 1.67}, {"surface O–H···O": 1.7}, {"surface O–H···O": 1.76}], "height_of_its_lowest_O_over_the_outermost_O_ang": 1.53, "its_most_changed_bonds_free_and_adsorbed_ang": {"C–O": [[1.356, 1.311], [1.203, 1.232]], "O–H": [[0.968, 0.999]], "C–C": [[1.496, 1.491]]}, "largest_move_in_the_slab_but_for_H_ang": {"O": 0.55}, "shortest_distance_to_its_periodic_images_ang": 9.48}, "parts_of_the_energy_eV": {"straining_the_slab": 0.64, "straining_the_adsorbate": 0.11, "joining_the_two_in_those_shapes": -1.48}, "rVV10's_term_within_the_whole_eV": -0.19, "bader_charges_e": {"net_on_the_adsorbate's_atoms": 0.02, "at_its_closest_bonds_before_and_after": {"adsorbate H (which had bonds to 1 O)": [0.59, 0.66], "surface O (which had bonds to 1 H and 1 Si)": [-1.47, -1.47], "surface H (which had bonds to 1 O)": [0.64, 0.66], "adsorbate O (which had bonds to 1 C)": [-1.23, -1.27]}}, "dipole_of_the_free_adsorbate_debye": 1.77, "shift_of_the_vacuum_level_on_adsorption_eV": -0.6, "other_relaxed_structures": [{"binding": "No atom of it is within bonding distance of the surface. It donates 1 hydrogen bond and accepts 1 hydrogen bond.", "energy_from_the_same_zero_eV": -0.65}, {"binding": "No atom of it is within bonding distance of the surface. It donates 1 hydrogen bond.", "energy_from_the_same_zero_eV": -0.6}], "structure": {"about": "In Å, from the slab's nearest atom, with z along the outward normal.", "cell_ang": [[12.878, 0.0, 0.0], [-6.439, 11.153, 0.0], [0.0, 0.0, 30.0]], "adsorbate": ["C 3.66 1.26 2.70", "C 2.39 1.34 1.92", "O 2.10 2.30 1.20", "O 1.62 0.29 2.05", "H 3.45 0.91 3.71", "H 4.16 2.22 2.71", "H 4.31 0.52 2.22", "H 0.87 0.31 1.39"], "nearest_atoms_of_the_slab": ["O 0.00 0.00 0.00", "H 3.25 3.31 0.47", "H 0.83 2.71 0.06", "H -0.94 0.19 -0.18", "O 3.92 3.73 -0.11", "H 4.91 0.56 -0.42", "O 0.22 2.90 -0.68", "Si 0.92 -0.54 -1.24", "O 4.55 -1.14 -0.24", "O 5.30 1.46 -0.48", "O 1.79 -1.80 -0.70", "H 3.60 -1.35 -0.30", "O 2.08 0.48 -1.68", "H 1.36 -2.64 -0.41", "Si 4.63 2.75 -1.20"]}}, "orbital_levels_from_the_vacuum_eV": {"about": "A thin slab's edges differ from a thick crystal's, and may be those of either face. An empty level within 1.2 eV of the vacuum is left out.", "r²SCAN+rVV10": {"clean_slab_over_the_whole_zone": {"highest_filled": -8.37, "lowest_empty": -1.91}, "free_adsorbate": {"highest_filled": -6.82}, "with_the_adsorbate_on_the_mesh": {"highest_filled": -7.72, "lowest_empty": -1.5, "shares_of_those_on_the_adsorbate": [0.05, 0.94]}}, "HSE06": {"clean_slab_over_the_whole_zone": {"highest_filled": -9.29, "lowest_empty": -1.64}, "free_adsorbate": {"highest_filled": -7.8}, "with_the_adsorbate_on_the_mesh": {"highest_filled": -8.63, "shares_of_those_on_the_adsorbate": [0.05]}}}, "runs_below": "They are those on the slab with its adsorbate, and any that ran out of memory. The references' had like inputs, and are left out with their warnings. The first steps were stopped after six on purpose, which the DFT code can call a failure.", "run_times": ["relaxations with a learned potential, and not DFT (155 atoms): 18 s on one shared H100.", "search for poses with the learned potential PET-MAD-S 1.6.0 and D3 (155 atoms): 2,179 s on 16 vCPUs (AMD EPYC).", "r²SCAN+rVV10 first steps from several poses in the DFT code, 3 runs (155 atoms): 174 to 377 s each on 8 vCPUs (AMD EPYC).", "r²SCAN+rVV10 relaxation, 4 runs (155 atoms): 43 to 239 s each on 8 vCPUs (AMD EPYC).", "r²SCAN+rVV10 single point, 3 runs (155 atoms): 143 to 260 s each on 8 vCPUs (AMD EPYC).", "rev-vdW-DF2 and RPBE single points (155 atoms): 51 s on 8 vCPUs (AMD EPYC).", "HSE06 single point (155 atoms): 18 s on one H200.", "ωB97M-V single point (155 atoms): 23 s on one H200."]}